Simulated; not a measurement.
{"formula": "Mg4Pd2Au3", "space_group": "C2/m", "property": "orbital make-up of the electronic states", "method": {"name": "r²SCAN, with Löwdin's projections of the states", "program": "our DFT code", "known_error": "In our tests on 61 crystals, our DFT code and VASP agreed within 0.05 eV on a centre and 1 point on a share nine times in ten, but another choice of orbitals often changes a share by 10 to 60% of itself, and typically moves a centre by 0.1 eV, or by 0.3 for an early metal's d and 0.7 for a metal's p."}, "notes": ["Our DFT code projects the states on free atoms' orbitals, made orthogonal by Löwdin's method, and our own script averages over energy, so counts and shares are approximate.", "A shell's centre is the mean energy of the middle 80% of its filled states, over all its element's atoms, and its marks are the means around their 10% and 90% points. Its count includes its share of the bonds, so a formally empty shell has one too.", "Energies are from the Fermi level, and states are counted down to −12 eV. A shell may have gaps between its marks, so its centre is a mean and needn't be a level. Weight in a distant band can pull a mark far out, and the centre too.", "Densities of states are of both spins, and are converged to about 5%, except beside narrow peaks and in dips. Those at the Fermi level are averaged over about 0.1 eV, so beside a steep edge they take in its tail.", "These states are calculated without spin–orbit coupling, which would split Au 5d."], "caution": "Some of these results are doubtful; see the notes after them.", "structure": {"cell": {"a": 8.633, "b": 4.119, "c": 8.598, "beta": 101.67}, "sites": [["Mg", "4i", 0.0182, 0, 0.3328], ["Mg", "4i", 0.3368, 0, 0.1108], ["Pd", "4i", 0.3259, 0, 0.786], ["Au", "2a", 0, 0, 0], ["Au", "4i", 0.3378, 0, 0.4325]], "relaxed_in": "r²SCAN", "starting_structure": "a calculated one from the Alexandria database"}, "values": {"filled_shells": {"Pd 4d": {"electrons_per_atom": 9.6, "centre_eV": -2.95, "lower_mark_eV": -4.9, "upper_mark_eV": -2.0}, "Au 5d": {"electrons_per_atom": 9.8, "centre_eV": -5.02, "lower_mark_eV": -6.0, "upper_mark_eV": -3.2}}, "states_at_the_fermi_level_per_eV_per_atom": 0.25, "mean_states_per_eV_per_atom_in_ranges_from_the_fermi_level": {"−1.5 to 0 eV": 0.31, "−0.3 to 0 eV": 0.26, "0 to 0.3 eV": 0.26, "0 to 1.5 eV": 0.27}, "shares_at_the_fermi_level_percent": {"Pd 4d": 11, "Au 5d": 6, "the rest": 83}, "states_at_the_fermi_level_per_eV_per_atom_of_its_element": {"Pd 4d": 0.13, "Au 5d": 0.044}}, "ground_state": {"method": "r²SCAN", "program": "our DFT code", "energy_above_hull_meV_per_atom": 26, "magnetic_order": "none"}, "notes_on_the_results": {"notes": ["Within 1.5 eV of the Fermi level the density of states, per eV and atom and averaged over about 0.1 eV, is highest (0.38) at −1.20 eV. Within 1.5 eV of the Fermi level it is lowest (0.25) at +0.05 eV.", "The rest of the states lies in shells that aren't named, such as most elements' outer s, or in no orbital, as between the atoms. At the Fermi level it is so large that the named shells are a poor description. Most metals' empty p shells aren't projected on, so their neighbours' counts and shares take in part of that weight."]}, "run_times": {"this_property": ["Our DFT code, r²SCAN single point with density of states (9 atoms, 500 k-points, 2,592-point k-mesh for the density of states): 44 s on 16 vCPUs (AMD EPYC)."]}}